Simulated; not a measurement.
{"formula": "NiPdPtZn", "space_group": "I-4m2", "property": "magnetocrystalline anisotropy and orbital moments", "method": {"name": "r²SCAN with spin–orbit coupling, in the projected form, by second variation, summed by tetrahedra", "program": "dft", "known_error": "On 20 ferromagnetic metals in our tests, given their measured structures and orders, it had the measured easy direction for 16 and the anisotropy constant within a factor of two for 10, but another order can reverse its sign. r²SCAN has no unique form for spins that can tilt. On 60 random magnets with small cells, in the DFT code but with smearing, older PAW data and coarser k-meshes, the spin–orbit part in its multicollinear form, which we trust less, differed from the projected form's by a median of 21%, and had the other sign for 6. In the projected form, second variation came within 10% of self-consistent runs for 56 of the 58 of those that had both."}, "notes": ["The anisotropy field is 2K/M, the magnetic hardness is √(K/μ₀M²), and the bound on the energy product is for a coercivity as large as that field.", "With so heavy an element, second variation can be a third off a self-consistent result.", "The remaining notes are on the crystal's structure and ground state.", "r²SCAN can give a metal moments that are too large, or that the real one lacks, and can choose the wrong order."], "values": {"anisotropy_constant_MJ_per_m3": 1.46, "anisotropy_energy_meV_per_magnetic_atom": 0.5, "easy_axis": "c", "direction_is_clear_of_the_k_point_error": true, "anisotropy_field_T": 12, "magnetic_hardness_parameter": 4.6, "bound_on_the_energy_product_kJ_per_m3": 17, "spin_magnetisation_T": 0.29, "orbital_moments_μB": {"spins along c": {"Ni": 0.066, "Pd": -0.005, "Pt": 0.092}, "spins along a": {"Ni": 0.046, "Pd": 0.009, "Pt": 0.071}}}, "structure": {"cell": {"a": 3.955, "c": 6.925}, "sites": [["Ni", "2a", 0, 0, 0], ["Pd", "2c", 0, 0.5, 0.25], ["Pt", "2d", 0, 0.5, 0.75], ["Zn", "2b", 0, 0, 0.5]], "relaxed_in": "r²SCAN", "starting_structure": "a calculated one from the Alexandria database"}, "ground_state": {"method": "r²SCAN", "program": "dft", "energy_above_hull_meV_per_atom": 41, "magnetic_order": "ferromagnetic", "kind_of_order_is_decided_in_this_method": false}, "notes_on_the_results": {"notes": ["Spin–orbit coupling is added to the collinear state by second variation. In r²SCAN the spin moments within atomic spheres are Ni 1.04, Pd 0.19, Pt 0.22 μB.", "The easy axis is c. Spins at right angles to it, along a, cost 0.50 meV per magnetic atom more, so K = 1.46 MJ/m³, to within about 0.10 from the k-points and how they are summed.", "In meV per magnetic atom, the energy along a less that along c is made of +0.55 from spin–orbit coupling in second variation with smearing, −0.05 from removing the smearing and +0.00 from the dipolar fields between the atoms (without a sample's shape). Half the change in each element's spin–orbit energy is Ni +0.89, Pd −0.47, Pt +0.11, Zn +0.00. That splits what two elements cause together equally between them, and would add up to the first part if second order were exact.", "Orbital moments are means over a site's atoms, projected on orthogonalised (Löwdin) atomic orbitals, in second variation, and positive where parallel to the atom's spin.", "The dipolar part is summed over the spin density of the run without spin–orbit coupling. It leaves out each atom's field on itself, taking an atom to be all the points that lie nearest to it.", "In its projected form, r²SCAN sees the spin density only along the direction that is being tested, so a tilt of the spins away from that direction has no exchange field.", "By the DFT code's own check, the state without spin–orbit coupling may be unstable. No lower one was sought, and it could have another anisotropy.", "The finest k-mesh has 6,561 points. The directions' energies are summed on it by tetrahedra, which have no smearing but converge more slowly with the k-mesh. The density, the spin and orbital moments and the elements' shares have a Gaussian smearing of 0.1 eV. The PAW data and the cutoff, of 627 eV, are the defaults of the DFT code.", "The anisotropy is for 0 K, and includes the dipolar energy. We haven't tested the orbital moments against measurements. The anisotropy belongs to the distorted crystal, and can be quite different in space group F-43m, with which the relaxation began.", "The remaining notes are on the crystal's structure and ground state.", "The crystal's relaxation began in space group F-43m with 4 atoms in the primitive cell, and didn't keep that symmetry."]}, "run_times": {"this_property": ["r²SCAN single point (16 atoms, 243 k-points, spin-polarised): 23 s on 8 vCPUs (Intel Xeon).", "NumPy and SciPy, dipolar sum over the spin density: 4 s on 8 vCPUs (Intel Xeon).", "r²SCAN single point with force-theorem magnetic anisotropy, continued from the converged state, 2 runs (16 atoms, 243 k-points, spin-polarised): 5.8 min (1,944-point k-mesh for the non-self-consistent bands) and 14 min (6,561-point k-mesh for the non-self-consistent bands) on 8 vCPUs (Intel Xeon).", "Together these used 2.7 vCPU-hours."]}}